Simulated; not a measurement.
{"material": "amorphous LaAlO₃", "defect": "As in place of Al", "method": "These results are calculated by density functional theory, in the hybrid HSE06 unless a key names another functional. The film is modelled by 6 periodic cells, with no surface, which were chosen from 8 for a low energy and a wide gap. First the learned potential PET-MAD-S 1.6 quenched them from the melt at about 60 K/ps, with springs to keep hot anions from pairing. r²SCAN then aged each by keeping whichever of over 100 local disturbances lowered it, and r²SCAN+rVV10 relaxed it to zero stress. Plain r²SCAN then relaxed its atoms once more. Each site is a random Al atom of a cell. The film only relaxes about the defect, and isn't melted or annealed with it, so an impurity that was there during growth may be bonded otherwise. Our plane-wave PAW DFT code relaxed each charge at fixed volume and spin, first in r²SCAN (500 eV) from distorted starts and from the neighbouring charges' structures, and then in HSE06 (450 eV) from the best of those, at the k-point (¼, ¼, ¼), with Γ too for the band edges. Spin–orbit coupling and zero-point motion are left out. Charged cells have Kumagai and Oba's correction, and vertical levels that of Gake et al., both in our own code, with the film's dielectric constants from perturbation theory in r²SCAN, at Γ in one to three of its cells.", "known_error": "In our tests, mostly on vacancies, H and main-group guests in oxides and nitrides, a site's thermodynamic level in HSE06 moved by 0.05 eV in VASP at the same structures (root mean square), by 0.2 in a cell four times as large, and by 0.2 with 60% more starts, which moved a mean of six sites by 0.1. Most hardly moved, and a few by 1 eV or more. Those starts moved HSE06's vertical levels by 0.4 eV, and formation energies in both HSE06 and r²SCAN by 0.2, apart from two sites in Si₃N₄. Where we compared them, HSE06's gaps of such cells lay from about 1.5 eV under measured ones (SiO₂ and AlN) to about 1 over (Nb₂O₅), so whether a level near an edge is in a real film's gap isn't settled.", "check_against_measurements": "In HSE06, eleven vertical levels in amorphous oxides were 0.9 eV from measured absorption, photoemission and detrapping energies (root mean square), which misses our bar of 0.6, though an absorption also has the attraction that these leave out. The error in a change was 1.2 eV, against 2.1 for predicting none. HSE06's thermodynamic levels in two silicate glasses failed against redox potentials in melts: under 80% of pairs were in order, and changes were worse than predicting none. A melt compensates each charge and these cells don't, and the errors follow the defect's charge, by about 1 eV for each unit.", "definitions": "A level is the Fermi level at which two relaxed charges are equal in energy, whatever barrier lies between them. A vertical level keeps the atoms of its first charge, and has no attraction between electron and hole. Each method's edges are its own highest filled and lowest empty levels of the same cell with nothing added. They can be tail states, and they and the film's own traps can lie on the miscoordinated atoms that a fast quench leaves. U is the level at which a charge gains an electron less that at which it loses one. It is given only at sites where every carrier is on or beside the defect, and the spin on the As changes in both steps with no bond between anions made or broken, so its mean needn't be the difference of the mean levels. A carrier counts as spread if under about half of it lies in a sphere of 15 atoms' volume. So small a cell can't hold a shallow, hydrogen-like state. A state with no unpaired electron is spin-restricted. Each method has its own state of each charge, which is the lowest that it found, except that one with a spread carrier has to be 0.7 eV lower to count, and one with a carrier trapped elsewhere 0.5 eV. Charges that weren't tried can be lower, as the film itself can trap further carriers. A bond is any contact within 0.45 Å of the covalent radii's sum that no third atom bridges at over 80°. Formation energies have the Fermi level at the method's own valence edge, and exchange atoms with black As and fcc Al. They leave out what the glass itself gained, where undoing the defect shows a gain. If the As held all the change, its formal valence would be the charge plus 3. An atom's spin or share is that in its Voronoi cell.", "charges_tried": ["+2", "+1", "0", "−1"], "site": "1 of 6", "place_angstrom": [3.9, 3.0, 1.41], "bonds_of_the_Al_that_was_there_in_r2scan": "O at 1.71, O at 1.73, O at 1.77, O at 1.80 Å", "the_host_cells_atoms_by_number_of_bonds_in_r2scan": {"Al": {"4": 18, "5": 3}, "La": {"6": 6, "7": 9, "8": 5, "9": 1}, "O": {"3": 19, "4": 42, "5": 2}}, "structure_before_relaxing_made_from_the_r2scan_host": {"lattice_angstrom": [[11.308, -0.097, 0.206], [-0.097, 11.416, 0.007], [0.204, 0.007, 11.607]], "positions_angstrom": {"Al1": [1.47, 2.74, 6.25], "Al2": [2.61, 8.55, 4.9], "Al3": [5.11, 5.37, 9.05], "Al4": [10.72, 0.56, 5.37], "Al5": [9.84, 9.94, 7.42], "Al6": [2.59, 4.5, 3.79], "Al7": [10.85, 7.65, 5.43], "Al8": [9.4, 4.23, 0.49], "Al9": [3.88, 0.74, 11.05], "Al10": [4.68, 2.21, 4.29], "Al11": [1.26, 10.45, 0.66], "Al12": [3.54, 9.13, 10.35], "Al13": [1.08, 6.88, 10.67], "Al14": [7.06, 7.38, 7.76], "Al15": [10.46, 9.15, 10.4], "Al16": [0.74, 9.8, 3.15], "Al17": [0.61, 4.41, 1.35], "Al18": [4.67, 7.02, 3.39], "Al19": [3.34, 0.16, 5.91], "Al20": [7.64, 9.97, 2.11], "La21": [6.93, 4.98, 2.39], "La22": [7.05, 3.17, 10.75], "La23": [7.0, 4.27, 6.32], "La24": [4.63, 10.68, 2.52], "La25": [1.61, 1.46, 2.86], "La26": [2.09, 5.69, 7.29], "La27": [3.55, 5.96, 0.56], "La28": [10.14, 7.19, 1.77], "La29": [7.06, 10.79, 10.01], "La30": [7.03, 7.64, 11.42], "La31": [4.37, 8.85, 7.37], "La32": [9.77, 5.81, 8.59], "La33": [1.37, 3.31, 9.9], "La34": [1.24, 11.2, 8.58], "La35": [10.24, 0.76, 11.65], "La36": [6.98, 11.3, 6.13], "La37": [7.73, 7.98, 4.71], "La38": [4.73, 2.14, 8.08], "La39": [10.33, 4.53, 4.85], "La40": [9.42, 1.89, 8.11], "La41": [8.16, 1.67, 3.16], "O42": [8.83, -0.09, 1.9], "O43": [5.46, 1.11, 10.31], "O44": [1.05, 4.07, 3.05], "O45": [3.28, 5.95, 3.18], "O46": [8.37, 1.33, 10.23], "O47": [6.22, 4.05, 8.69], "O48": [2.42, 3.74, 0.78], "O49": [3.03, 7.37, 6.08], "O50": [0.83, 0.72, 0.96], "O51": [9.27, 3.98, 6.99], "O52": [4.03, 8.61, 3.82], "O53": [9.3, 4.18, 10.26], "O54": [8.14, 8.28, 2.21], "O55": [8.94, 9.78, 10.97], "O56": [5.25, 9.03, 9.96], "O57": [11.01, 3.25, 0.4], "O58": [10.76, 9.21, 8.68], "O59": [0.01, 11.2, 3.86], "O60": [0.2, 9.25, 1.59], "O61": [5.29, 3.91, 0.98], "O62": [2.28, 4.11, 5.46], "O63": [8.03, 6.43, 6.65], "O64": [5.95, 1.5, 3.35], "O65": [5.06, 2.96, 5.77], "O66": [0.86, 5.82, 9.3], "O67": [6.89, 10.2, 3.76], "O68": [5.47, 5.98, 10.64], "O69": [3.55, 4.52, 8.88], "O70": [0.3, 2.2, 5.05], "O71": [9.04, 0.99, 5.26], "O72": [10.21, 4.85, 2.09], "O73": [9.87, 6.86, 4.19], "O74": [2.8, 9.53, 8.83], "O75": [7.05, 1.78, 7.45], "O76": [2.47, 1.4, 6.81], "O77": [3.68, 3.2, 3.19], "O78": [5.31, 6.98, 1.72], "O79": [2.21, 10.49, 2.44], "O80": [11.23, 1.38, 9.61], "O81": [0.78, 3.56, 7.61], "O82": [0.45, 10.33, 10.75], "O83": [5.43, 6.63, 7.86], "O84": [3.59, 0.8, 4.32], "O85": [8.13, 3.95, 4.2], "O86": [8.21, 5.77, 0.66], "O87": [6.28, 10.05, 0.96], "O88": [6.06, 6.34, 4.24], "O89": [0.99, 5.96, 0.57], "O90": [4.71, 11.34, 6.86], "O91": [3.79, 1.29, 1.13], "O92": [8.23, 3.04, 1.16], "O93": [2.86, 1.42, 9.79], "O94": [11.26, 6.31, 6.47], "O95": [3.17, 10.48, 11.45], "O96": [10.81, 7.54, 10.97], "O97": [0.94, 8.45, 4.29], "O98": [9.76, 8.92, 5.99], "O99": [7.98, 7.35, 9.24], "O100": [2.65, 7.69, 10.85], "O101": [6.69, 8.86, 6.8], "O102": [10.95, -0.05, 6.99], "O103": [2.56, 10.01, 5.87], "O104": [8.41, 10.8, 7.94], "As105": [3.9, 3.0, 1.41]}}, "gap_in_hse06_ev": 5.22, "gap_in_r2scan_ev": 4.06, "levels": [{"charges": "+2/+1", "above_valence_edge_in_hse06_ev": 2.87, "below_conduction_edge_in_hse06_ev": 2.35, "above_valence_edge_in_r2scan_ev": 1.87}, {"charges": "+1/0", "above_valence_edge_in_hse06_ev": 1.49, "below_conduction_edge_in_hse06_ev": 3.72, "above_valence_edge_in_r2scan_ev": 0.76}, {"charges": "0/−1", "above_valence_edge_in_hse06_ev": 4.05, "below_conduction_edge_in_hse06_ev": 1.17, "above_valence_edge_in_r2scan_ev": 3.19}, {"charges": "+2/0", "above_valence_edge_in_hse06_ev": 2.18, "below_conduction_edge_in_hse06_ev": 3.04, "above_valence_edge_in_r2scan_ev": 1.32}], "vertical_levels": [{"from_charge": "+1", "to_charge": "+2", "above_valence_edge_in_hse06_ev": 0.5, "below_conduction_edge_in_hse06_ev": 4.71}, {"from_charge": "+1", "to_charge": "0", "above_valence_edge_in_hse06_ev": 3.87, "below_conduction_edge_in_hse06_ev": 1.35}, {"from_charge": "0", "to_charge": "+1", "above_valence_edge_in_hse06_ev": -0.12, "below_conduction_edge_in_hse06_ev": 5.34, "notes_on_hse06": ["Here it lies within the valence band."]}, {"from_charge": "−1", "to_charge": "0", "above_valence_edge_in_hse06_ev": 1.95, "below_conduction_edge_in_hse06_ev": 3.27}], "u_by_charge_in_hse06_ev": {"+1": -1.37, "0": 2.56}, "states_in_hse06": [{"charge": "+2", "unpaired_electrons": 0, "lowest_of_the_charges_tried_at_fermi_levels": "below 2.18 eV", "formation_energy_in_r2scan_ev": 3.06, "correction_included_in_hse06_ev": 0.66, "bonds_of_the_added_As": "O at 1.65, O at 1.66, O at 1.68, O at 1.75 Å", "unpaired_electrons_tried_in_either_method": [0], "starts": {"HSE06": 1, "r²SCAN": 9}, "largest_force_ev_per_angstrom": 0.041, "relaxed_positions_of_atoms_that_moved_over_0.15_angstrom": {"Al17": [0.37, 4.55, 1.38], "La21": [7.24, 5.12, 2.43], "La27": [3.54, 6.17, 0.59], "O44": [1.12, 4.03, 2.86], "O48": [2.88, 3.79, 0.55], "O61": [5.57, 3.66, 1.18], "O68": [5.41, 5.82, 10.7], "O72": [10.06, 4.96, 2.08], "O74": [2.87, 9.67, 8.83], "O86": [8.25, 5.8, 0.49], "As105": [4.08, 2.99, 1.39]}}, {"charge": "+1", "unpaired_electrons": 1, "carriers": "on or beside the defect", "formation_energy_in_r2scan_ev": 4.93, "correction_included_in_hse06_ev": 0.19, "bonds_of_the_added_As": "O at 1.72, O at 1.77, O at 1.85, O at 1.85 Å", "atoms_with_most_spin": [{"atom": "As105", "spin": 0.36}, {"atom": "O61", "spin": 0.25, "from_the_added_atom_angstrom": 1.8, "bonds": "As at 1.77, La at 2.35, La at 2.63, La at 2.83 Å"}, {"atom": "O91", "spin": 0.23, "from_the_added_atom_angstrom": 1.8, "bonds": "Al at 1.82, As at 1.85, La at 2.60, La at 2.65 Å"}], "unpaired_electrons_tried_in_either_method": [1], "starts": {"HSE06": 1, "r²SCAN": 14}, "largest_force_ev_per_angstrom": 0.036, "relaxed_positions_of_atoms_that_moved_over_0.15_angstrom": {"Al17": [0.37, 4.53, 1.42], "La21": [7.27, 5.24, 2.45], "La23": [6.9, 4.5, 6.27], "O44": [1.15, 4.01, 2.88], "O48": [2.97, 3.66, 0.55], "O61": [5.45, 4.26, 1.34], "O64": [5.89, 1.44, 3.12], "O65": [5.3, 2.78, 5.7], "O72": [10.07, 4.93, 2.14], "O75": [6.96, 1.47, 7.86], "O86": [8.35, 5.91, 0.5], "O91": [3.63, 1.18, 1.21], "O92": [8.18, 3.18, 1.16], "As105": [4.3, 2.9, 1.33]}}, {"charge": "0", "unpaired_electrons": 0, "carriers": "on or beside the defect", "lowest_of_the_charges_tried_at_fermi_levels": "above 2.18 eV and below 4.05 eV", "formation_energy_in_r2scan_ev": 5.69, "bonds_of_the_added_As": "O at 1.73, O at 1.75, O at 1.81, La at 3.07 Å", "other_minima": [{"uncorrected_energy_over_this_in_hse06_ev": 0.25, "unpaired_electrons": 0}], "unpaired_electrons_tried_in_either_method": [0, 2], "starts": {"HSE06": 2, "r²SCAN": 32}, "largest_force_ev_per_angstrom": 0.023, "relaxed_positions_of_atoms_that_moved_over_0.15_angstrom": {"Al9": [3.95, 0.55, 10.89], "Al17": [0.33, 4.49, 1.4], "La22": [7.16, 3.01, 10.6], "La25": [1.8, 1.54, 2.73], "La27": [3.44, 6.0, 0.79], "La29": [7.14, 10.64, 9.91], "La30": [6.88, 7.58, 11.45], "La35": [10.27, 0.6, 11.64], "O43": [5.52, 0.82, 10.13], "O48": [2.59, 3.71, 0.49], "O59": [0.12, 11.28, 3.81], "O61": [5.19, 3.91, 1.32], "O62": [2.08, 4.24, 5.46], "O64": [6.04, 1.44, 3.51], "O68": [5.28, 5.89, 10.75], "O72": [10.02, 4.9, 2.11], "O77": [3.55, 3.14, 3.37], "O91": [3.87, 1.34, 0.94], "As105": [4.16, 3.0, 0.27]}}, {"charge": "−1", "unpaired_electrons": 1, "carriers": "on or beside the defect", "lowest_of_the_charges_tried_at_fermi_levels": "above 4.05 eV", "formation_energy_in_r2scan_ev": 8.89, "correction_included_in_hse06_ev": 0.01, "bonds_of_the_added_As": "O at 1.77, O at 1.81, La at 3.04 Å", "atoms_with_most_spin": [{"atom": "As105", "spin": 0.56}], "other_minima": [{"uncorrected_energy_over_this_in_hse06_ev": 0.21, "unpaired_electrons": 1}], "unpaired_electrons_tried_in_either_method": [1], "starts": {"HSE06": 2, "r²SCAN": 22}, "largest_force_ev_per_angstrom": 0.016, "relaxed_positions_of_atoms_that_moved_over_0.15_angstrom": {"La21": [7.16, 5.12, 2.48], "La24": [4.66, 10.63, 2.66], "La25": [1.74, 1.6, 2.74], "La27": [3.35, 5.95, 0.67], "La30": [6.88, 7.52, 11.42], "La41": [8.0, 1.71, 3.0], "O43": [5.53, 0.98, 10.25], "O48": [2.17, 3.94, 0.57], "O53": [9.3, 4.11, 10.1], "O54": [8.08, 8.14, 2.13], "O57": [11.02, 3.39, 0.27], "O59": [0.13, 11.3, 3.83], "O61": [6.1, 3.08, 1.67], "O64": [5.97, 1.18, 3.88], "O67": [6.87, 9.96, 3.79], "O68": [5.33, 5.79, 10.76], "O71": [9.02, 0.94, 5.04], "O72": [10.1, 4.92, 1.99], "O75": [7.12, 1.87, 7.32], "O78": [5.32, 6.78, 1.76], "O83": [5.36, 6.63, 8.01], "O86": [8.08, 5.56, 0.46], "O87": [6.19, 9.94, 1.03], "O89": [0.88, 6.18, 0.66], "O91": [3.89, 1.43, 1.11], "O92": [8.57, 2.76, 0.96], "As105": [4.48, 3.14, 0.97]}}]}